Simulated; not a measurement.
{"material": "amorphous B₀.₉Nb₀.₁O₁.₆ on 4H-SiC", "family": "amorphous insulators on GaN and silicon carbide", "design": {"channel": "4H-SiC", "host": "B", "guest": "Nb", "share": 0.1, "nitrogen": 0}, "what": "one cell of amorphous B₀.₉Nb₀.₁O₁.₆", "formula": "Nb5B45O80", "method": "Quenched from the melt with the learned potential PET-MAD, which also gave the vibrations, and relaxed with its cell in r²SCAN (our DFT code). The gap with vibrations is from one snapshot, so its difference from the gap at rest is noisy. A gap is at Γ. It passes over one filled level for every 20 anions, and up to as many empty ones that are spread over fewer than ten atoms. The optical permittivity is from r²SCAN in VASP.", "check_against_measurements": {"summary": "Barriers for holes were compared with 18 photoemission values from three groups, mostly of simple oxides on GaN. A change of insulator within one group's values was 0.63 eV off, against 1.03 eV for predicting no change, but among the metal oxides alone it was hardly better than predicting no change. Barriers for electrons failed the same check (1.6 eV off, no better than no change), and oxynitrides, the interface's own dipole and the other properties are unchecked.", "properties": {"barrier for holes": {"bar": "missed, with an error in a change of 0.63 eV, where 0.5 was allowed and predicting no change gives 1.03", "least_change_taken_as_resolved": "0.65 eV"}}, "failed": {"barrier for electrons": "an error in a change of 1.63 eV, against a bar of 0.50 and 1.60 for predicting no change"}}, "known_limit": "Against 12 measured cases on GaN and SiC, ten of this method's conduction edges were within about 0.8 eV, as often high as low. MgO's was about 3 eV too low, and that of an oxide of Al and Ti 1.5 eV too high. So a change in the barrier for electrons between insulators was no better than predicting none.", "caveats": ["By our own rule, a cell is partly crystallised if its cations' strongest Bragg peak is over half a perfect crystal's. Glassy ones have 0.15 to 0.4 of it, and some lie between.", "The hybrid's gaps of these glasses can miss those of real films by about 2 eV either way. Silica's is 9.9 eV against a measured 8.9 (Afanas'ev and Stesmans, 2000), and MgO's barriers on GaN are 2.3 eV for holes and 0.1 for electrons, against a measured 1.2 and 2.8 (Supardan and colleagues, 2019)."], "quench_ps": 13.8, "partly_crystallised": false, "density_g_cm3": 1.817, "optical_permittivity_zz": 2.042, "gap_ev": {"r2scan": 3.993, "hse06": 5.182, "dielectric_dependent_pbe0": 8.394, "dielectric_dependent_pbe0_with_vibrations": 7.994}, "cations": {"B": {"anions_around": 3.022, "median_bond_angstrom": 1.367}, "Nb": {"anions_around": 5.4, "median_bond_angstrom": 1.94}}, "largest_force_left_ev_angstrom": 0.047, "structure_from_learned_potential": {"lattice_angstrom": [[12.551, 0.0, 0.0], [0.0, 12.551, 0.0], [0.0, 0.0, 12.551]], "sites_fractional": [["B", 0.1794, 0.2445, 0.6735], ["B", 0.3216, 0.2646, 0.2876], ["B", 0.8706, 0.7627, 0.088], ["O", 0.4635, 0.4156, 0.6437], ["O", 0.7434, 0.3621, 0.4837], ["B", 0.7479, 0.4704, 0.167], ["B", 0.9869, 0.0239, 0.5261], ["B", 0.469, 0.9989, 0.9781], ["O", 0.9327, 0.3678, 0.4709], ["O", 0.0397, 0.8171, 0.5915], ["O", 0.1548, 0.4922, 0.41], ["B", 0.8559, 0.1048, 0.7988], ["O", 0.9311, 0.0895, 0.2777], ["O", 0.6976, 0.9906, 0.0321], ["O", 0.7339, 0.1734, 0.3468], ["O", 0.8091, 0.922, 0.2625], ["O", 0.8841, 0.6759, 0.024], ["B", 0.4263, 0.7107, 0.4168], ["B", 0.3313, 0.859, 0.0492], ["O", 0.8507, 0.0043, 0.7533], ["B", 0.1573, 0.742, 0.232], ["O", 0.5248, 0.3061, 0.7824], ["O", 0.4472, 0.6428, 0.5019], ["O", 0.675, 0.699, 0.486], ["O", 0.114, 0.6723, 0.6931], ["B", 0.3331, 0.9283, 0.2394], ["O", 0.4064, 0.9125, 0.9941], ["O", 0.9294, 0.6993, 0.688], ["O", 0.2153, 0.2786, 0.3012], ["Nb", 0.4992, 0.1137, 0.2539], ["O", 0.2871, 0.7706, 0.0027], ["O", 0.2316, 0.1593, 0.7218], ["O", 0.8467, 0.6936, 0.4009], ["B", 0.5995, 0.05, 0.4656], ["O", 0.5224, 0.0956, 0.4006], ["O", 0.6763, 0.9883, 0.421], ["B", 0.7529, 0.2131, 0.9473], ["O", 0.5249, 0.2411, 0.6036], ["O", 0.3865, 0.3317, 0.3409], ["B", 0.5821, 0.1532, 0.6375], ["B", 0.245, 0.4291, 0.6233], ["O", 0.1065, 0.1436, 0.2284], ["Nb", 0.4905, 0.5002, 0.5219], ["B", 0.6597, 0.9689, 0.9324], ["O", 0.0385, 0.2778, 0.3478], ["O", 0.8061, 0.5603, 0.1496], ["O", 0.4438, 0.0968, 0.0274], ["B", 0.0179, 0.8756, 0.1608], ["B", 0.8255, 0.7333, 0.6856], ["B", 0.8901, 0.5994, 0.4306], ["O", 0.7036, 0.4543, 0.2657], ["B", 0.7879, 0.9195, 0.7777], ["O", 0.7822, 0.7717, 0.1506], ["B", 0.2803, 0.8496, 0.4158], ["O", 0.2446, 0.3233, 0.6346], ["B", 0.0278, 0.7317, 0.6574], ["O", 0.3381, 0.1237, 0.8764], ["O", 0.3989, 0.6488, 0.096], ["B", 0.8375, 0.4195, 0.4855], ["O", 0.2782, 0.485, 0.155], ["O", 0.4287, 0.9801, 0.2389], ["O", 0.7964, 0.8319, 0.713], ["O", 0.3747, 0.803, 0.4418], ["Nb", 0.7048, 0.3252, 0.3422], ["O", 0.7506, 0.658, 0.6573], ["B", 0.6882, 0.0866, 0.0845], ["O", 0.046, 0.9774, 0.1752], ["B", 0.74, 0.7234, 0.4036], ["B", 0.2631, 0.1817, 0.8225], ["O", 0.737, 0.176, 0.0585], ["B", 0.1183, 0.2327, 0.29], ["B", 0.8455, 0.5762, 0.0478], ["O", 0.0175, 0.0796, 0.6118], ["O", 0.7014, 0.7793, 0.3202], ["O", 0.6222, 0.0836, 0.1767], ["O", 0.1943, 0.8249, 0.4796], ["O", 0.5613, 0.2808, 0.2792], ["O", 0.8299, 0.528, 0.4888], ["O", 0.2171, 0.4037, 0.9952], ["O", 0.0712, 0.7966, 0.2228], ["B", 0.9432, 0.3206, 0.3706], ["O", 0.8157, 0.3103, 0.9427], ["O", 0.8577, 0.3263, 0.304], ["O", 0.0612, 0.5461, 0.5675], ["O", 0.2343, 0.6827, 0.247], ["O", 0.8481, 0.4949, 0.9766], ["Nb", 0.8068, 0.0426, 0.3566], ["B", 0.7644, 0.825, 0.2432], ["O", 0.7356, 0.3947, 0.0916], ["O", 0.9476, 0.8411, 0.0884], ["B", 0.5032, 0.3194, 0.6777], ["B", 0.2491, 0.491, 0.0517], ["B", 0.7998, 0.3968, 0.0005], ["O", 0.2499, 0.5865, 0.9976], ["O", 0.6451, 0.237, 0.9067], ["O", 0.6245, 0.1507, 0.7373], ["B", 0.1262, 0.5735, 0.652], ["B", 0.0249, 0.0709, 0.2278], ["O", 0.8004, 0.1279, 0.8855], ["O", 0.2175, 0.2689, 0.8704], ["O", 0.3347, 0.5266, 0.3682], ["O", 0.9255, 0.1766, 0.7508], ["O", 0.2919, 0.8867, 0.1477], ["O", 0.0732, 0.2493, 0.6622], ["O", 0.1988, 0.5014, 0.6895], ["O", 0.9904, 0.5758, 0.3967], ["O", 0.3671, 0.1832, 0.2296], ["B", 0.0686, 0.5343, 0.4601], ["B", 0.2589, 0.3113, 0.9624], ["O", 0.7167, 0.9138, 0.859], ["O", 0.3018, 0.4696, 0.5347], ["B", 0.0011, 0.1667, 0.6759], ["O", 0.6192, 0.5478, 0.5796], ["O", 0.5422, 0.4156, 0.4098], ["B", 0.6868, 0.6353, 0.5745], ["O", 0.34, 0.2569, 0.0137], ["B", 0.6006, 0.2295, 0.8122], ["B", 0.488, 0.3693, 0.3093], ["B", 0.3124, 0.669, 0.0311], ["B", 0.3744, 0.1615, 0.9737], ["O", 0.8866, 0.0345, 0.4831], ["O", 0.482, 0.4577, 0.233], ["O", 0.5535, 0.9891, 0.912], ["O", 0.0606, 0.9598, 0.4753], ["O", 0.4518, 0.6835, 0.3154], ["B", 0.1006, 0.867, 0.5155], ["O", 0.2712, 0.9156, 0.3295], ["B", 0.2596, 0.4938, 0.4347], ["O", 0.602, 0.0692, 0.5718], ["Nb", 0.3861, 0.5704, 0.2276]]}, "structure_after_r2scan": {"lattice_angstrom": [[12.22, 0.292, 0.851], [0.292, 12.647, -0.531], [0.851, -0.531, 13.284]], "sites_fractional": [["B", 0.1208, 0.2751, 0.7216], ["B", 0.334, 0.2466, 0.2986], ["B", 0.9236, 0.7266, 0.0951], ["O", 0.4473, 0.4408, 0.6343], ["O", 0.778, 0.3674, 0.4401], ["B", 0.7501, 0.4627, 0.1621], ["B", 0.9873, 0.045, 0.5183], ["B", 0.4433, 0.9986, 0.9853], ["O", 0.9663, 0.3792, 0.3699], ["O", 0.0218, 0.8454, 0.5851], ["O", 0.1777, 0.4872, 0.4098], ["B", 0.8007, 0.1158, 0.7655], ["O", 0.9757, 0.0668, 0.28], ["O", 0.6863, 0.9998, 0.9956], ["O", 0.7536, 0.1641, 0.3317], ["O", 0.8398, 0.9162, 0.2581], ["O", 0.9314, 0.6363, 0.0306], ["B", 0.4378, 0.7082, 0.4498], ["B", 0.3987, 0.8287, 0.075], ["O", 0.8022, 0.0185, 0.7097], ["B", 0.1799, 0.726, 0.2819], ["O", 0.5001, 0.3477, 0.7701], ["O", 0.4462, 0.6576, 0.5361], ["O", 0.6797, 0.6969, 0.4596], ["O", 0.0944, 0.7088, 0.678], ["B", 0.3717, 0.909, 0.2583], ["O", 0.4519, 0.8998, 0.0193], ["O", 0.9042, 0.7383, 0.6817], ["O", 0.224, 0.2624, 0.2971], ["Nb", 0.5265, 0.1014, 0.2669], ["O", 0.3899, 0.7294, 0.0296], ["O", 0.144, 0.1939, 0.7796], ["O", 0.8659, 0.7026, 0.377], ["B", 0.61, 0.0566, 0.4687], ["O", 0.5381, 0.0948, 0.4067], ["O", 0.6984, 0.9924, 0.4251], ["B", 0.6989, 0.2278, 0.925], ["O", 0.514, 0.2615, 0.6019], ["O", 0.3862, 0.3092, 0.3626], ["B", 0.5651, 0.1732, 0.6344], ["B", 0.1993, 0.4309, 0.6459], ["O", 0.1604, 0.1028, 0.2224], ["Nb", 0.4939, 0.5092, 0.5189], ["B", 0.6359, 0.9913, 0.9093], ["O", 0.056, 0.2648, 0.2282], ["O", 0.8271, 0.5368, 0.1473], ["O", 0.3535, 0.0646, 0.0216], ["B", 0.0656, 0.837, 0.173], ["B", 0.8019, 0.7536, 0.6519], ["B", 0.9177, 0.613, 0.4009], ["O", 0.7055, 0.4459, 0.2596], ["B", 0.7423, 0.9341, 0.7353], ["O", 0.8247, 0.7592, 0.1506], ["B", 0.2988, 0.8528, 0.4296], ["O", 0.1907, 0.3554, 0.7131], ["B", 0.0075, 0.7655, 0.6479], ["O", 0.2518, 0.1289, 0.8985], ["O", 0.4388, 0.615, 0.1513], ["B", 0.8688, 0.4269, 0.4192], ["O", 0.2797, 0.4891, 0.204], ["O", 0.4624, 0.9672, 0.2547], ["O", 0.745, 0.8478, 0.6647], ["O", 0.3955, 0.8097, 0.4528], ["Nb", 0.7173, 0.3185, 0.3226], ["O", 0.7574, 0.6647, 0.6116], ["B", 0.6692, 0.0933, 0.0565], ["O", 0.0938, 0.9378, 0.1733], ["B", 0.7529, 0.7273, 0.3837], ["B", 0.1838, 0.2069, 0.8697], ["O", 0.6725, 0.1911, 0.0281], ["B", 0.1481, 0.2102, 0.2492], ["B", 0.8712, 0.549, 0.0473], ["O", 0.0098, 0.1018, 0.6022], ["O", 0.7185, 0.7843, 0.3115], ["O", 0.6417, 0.0785, 0.162], ["O", 0.2036, 0.8371, 0.4928], ["O", 0.5745, 0.2629, 0.2844], ["O", 0.8549, 0.534, 0.4401], ["O", 0.1981, 0.4183, 0.062], ["O", 0.1007, 0.7759, 0.2502], ["B", 0.9639, 0.3152, 0.2807], ["O", 0.7801, 0.3093, 0.9234], ["O", 0.8641, 0.3058, 0.2458], ["O", 0.063, 0.5807, 0.551], ["O", 0.256, 0.677, 0.3146], ["O", 0.8563, 0.4744, 0.9714], ["Nb", 0.8325, 0.0417, 0.3532], ["B", 0.795, 0.8217, 0.2392], ["O", 0.7191, 0.4011, 0.0845], ["O", 0.0155, 0.7842, 0.1026], ["B", 0.4861, 0.348, 0.6712], ["B", 0.2602, 0.4901, 0.1062], ["B", 0.7846, 0.3922, 0.9897], ["O", 0.2999, 0.57, 0.0487], ["O", 0.5983, 0.2742, 0.892], ["O", 0.5892, 0.1758, 0.7314], ["B", 0.112, 0.607, 0.6375], ["B", 0.075, 0.0363, 0.2262], ["O", 0.7401, 0.1336, 0.8567], ["O", 0.1561, 0.2985, 0.932], ["O", 0.3573, 0.5052, 0.439], ["O", 0.8668, 0.192, 0.7254], ["O", 0.3493, 0.848, 0.1749], ["O", 0.0309, 0.2729, 0.6721], ["O", 0.1722, 0.5351, 0.6802], ["O", 0.0294, 0.6013, 0.3845], ["O", 0.396, 0.167, 0.2364], ["B", 0.0908, 0.5531, 0.4495], ["B", 0.2091, 0.3195, 0.0151], ["O", 0.6786, 0.9274, 0.8251], ["O", 0.2404, 0.4019, 0.5471], ["B", 0.9654, 0.1871, 0.6668], ["O", 0.6332, 0.5485, 0.5462], ["O", 0.5508, 0.3952, 0.4157], ["B", 0.6943, 0.6376, 0.5393], ["O", 0.2733, 0.2397, 0.0475], ["B", 0.5641, 0.2645, 0.8019], ["B", 0.493, 0.3478, 0.3315], ["B", 0.3765, 0.638, 0.0756], ["B", 0.2945, 0.1442, 0.9887], ["O", 0.8937, 0.0647, 0.476], ["O", 0.4802, 0.4315, 0.2626], ["O", 0.5265, 0.0303, 0.9188], ["O", 0.0669, 0.97, 0.4706], ["O", 0.4699, 0.6492, 0.3584], ["B", 0.1002, 0.8842, 0.5167], ["O", 0.297, 0.9075, 0.3455], ["B", 0.2599, 0.4602, 0.4656], ["O", 0.5965, 0.0847, 0.5708], ["Nb", 0.3934, 0.5531, 0.273]]}, "run_times": ["r²SCAN and HSE06 on the channel's crystal in our DFT code (8 atoms): 8 s on 16 vCPUs (Intel Xeon).", "melt, quench and vibrations of the glass with PET-MAD, 6 runs (130 atoms): 2,353 to 3,696 s each on 4 vCPUs (AMD EPYC).", "r²SCAN relaxation of the glass in our DFT code, 6 runs (130 atoms): 389 to 1,082 s each on 16 vCPUs (AMD EPYC, Intel Xeon).", "levels of the glass in our DFT code, once with HSE06 and twice with dielectric-dependent PBE0, 6 runs (130 atoms): 243 to 851 s each on 16 vCPUs (AMD EPYC, Intel Xeon).", "melt and quench of the insulator on the channel with PET-MAD, 10 runs (300 atoms): 945 to 2,465 s each on 16 vCPUs (AMD EPYC).", "r²SCAN relaxation of the stack in our DFT code, 10 runs (396 atoms): 237 to 550 s each on 16 vCPUs (AMD EPYC, Intel Xeon)."]}